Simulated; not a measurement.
{"property": "local vibrational modes of a defect", "host": "germanium", "formula": "Ge", "defect": "Mg on a site of Ge", "symbol": "Mg_Ge", "charge": "-2", "space_group_of_the_host": "Fd-3m", "series": ["Local modes of an atom on a site of Ge in germanium", "Local modes of Mg_Ge in germanium, by charge", "Local modes of Mg_Ge(-2) across hosts"], "method": "Every value is calculated by DFT, and not measured, in the plane-wave PAW program VASP 6.6.1, and is in the meta-GGA r²SCAN unless it's under another method's name. The cell has 64 sites, on the measured lattice (at 298 K, doi:10.1107/S0021889875010965), with a shifted 2×2×2 k-mesh, a cutoff of 500 eV and the PAW files Ge_d and Mg. Its charge has a uniform background, and its forces no correction for that. Each run began with a rough one in PBEsol, from neutral atoms, whose mismatch in charge can set off a BRMIX warning there. The form and spin that it starts from were the lowest at this charge in HSE06, in a search of many sites, shapes and spins in our DFT code, in which this charge is stable for some Fermi levels. That leaves out states whose carrier spreads into the host's bands. Such a search misses a lower form in about 4% of cases. r²SCAN relaxed that start, and moved the light atom (Mg#1) by ±0.02 Å along three axes. The other force constants began as the perfect supercell's in r²SCAN, with guessed springs for new bonds. Those that a local mode needs were then calculated, by further moves along it, until at least 95% of it lay along calculated moves. That analysis is by our own code. To compare methods, r²SCAN, the screened hybrid HSE06 and the GGAs PBEsol and RPBE were each set to relax the defect in a cell of 64 sites with one k-point, and to move it there along the highest of those modes, up to three (only the highest of a degenerate set), allowing for a small change in their shape. All keep that one lattice. Each method's own would change its values. There is no dispersion term, spin–orbit coupling, temperature or zero-point expansion of the lattice.", "lab_check": "For modes of heavier atoms, r²SCAN passed a check against 45 measured lines in semiconductors, with none in an oxide. It found no mode for one. Its harmonic values of the rest were 2.0% off on average and 9% at worst, and its changes between defects in one host were 8% off, with the right sign in 269 of the 270 that were over 3%. HSE06 was about 2% off, and PBEsol and RPBE 3 to 4% too low. Over both H and heavier atoms, 45 isotope shifts were 4.6% off. Most of the measured lines were read in abstracts, reviews and tables, and no mode in a gap of the host's bands was among them.", "known_error": "No larger cell was tried in this host. In silicon, a cell of this size with this k-mesh mostly gave wavenumbers up to 3% lower than one of 216 sites, and another structure for H beside Pt or Ag. Harder PAW files at 950 eV changed 115 defects' modes by 0.5% on average and 7% at most. Moving every atom changed three defects' by at most 0.2%. A mode near a band's edge can count as local in one cell and not in another, and one can be missed if it's weakly localised, above all in a gap, or if it lies mostly on a displaced neighbour. Under 1,000 cm⁻¹ HSE06's values, which come from its forces, are now and then rough. ", "definitions": "A local mode here lies outside the perfect crystal's phonon bands (over 1% above their top, or in a gap and 2.5% clear of them), and has at least 30% of its kinetic energy on the light atoms and their neighbours. The defect's other atoms may have modes of their own, which are given apart, and only where they were calculated and lie over 2% above the bands. The point group is that of the atoms within about 3 Å of the defect, to 0.05 Å. Modes that it makes degenerate are given as one, at their mean, since the cell's shape and its k-points can split them, and can lower the point group too. Wavenumbers are harmonic unless they're called anharmonic, and are for each element's commonest isotope. Whether a mode shows in infrared absorption or Raman scattering isn't calculated. A light atom's force constants and own wavenumbers are with every other atom held, along its three principal axes, and aren't lines of a spectrum. Its quartiles are those of the wavenumbers among which its kinetic energy along that axis is shared once all atoms move. Inside the host's bands these are rough, since they rest mostly on the perfect crystal's force constants, and are no sharp lines. A small v is a vacancy.", "notes": ["A light atom's bond is 0.9% off that of the search, whose cell had 216 sites, so this cell may be too small for it."], "structure_in_r²SCAN": {"shape": "One Mg lies on a 4-fold site of Ge, with 4 Ge at 2.48 to 2.49 Å.", "point_group": "Td", "atoms_Å": {"Mg#1": "0.000 0.000 0.000", "Ge#2": "-1.437 1.433 -1.433", "Ge#3": "1.433 1.433 1.437", "Ge#4": "1.433 -1.437 -1.433", "Ge#5": "-1.435 -1.435 1.435"}, "largest_force_left_eV/Å": 0.007}, "electrons_in_r²SCAN": {"net_spin_μB": 0, "least_gap_within_one_spin_at_the_k_point_eV": 0.71, "energies_of_other_net_spins_above_it_unrelaxed_with_64_sites_and_one_k_point_eV": {"2 μB": 0.66}}, "top_of_the_host's_phonon_bands_in_r²SCAN": "297 cm⁻¹, from the force constants of a perfect cell of 216 sites.", "local_modes": [{"r²SCAN_wavenumber_cm⁻¹": 364, "degeneracy": 3, "split_in_this_cell_into_cm⁻¹": [364, 364, 364], "lies": "23% above the host's phonon bands", "shares_of_its_kinetic_energy": {"Mg#1": 0.74, "Ge#2": 0.06, "Ge#3": 0.06, "Ge#4": 0.06, "Ge#5": 0.06}, "isotopes_in_r²SCAN": [{"change": "²⁶Mg in place of ²⁴Mg at Mg#1", "wavenumber_cm⁻¹": 354, "shift_cm⁻¹": -10.5}], "by_method_with_64_sites_and_one_k_point_cm⁻¹": {"r²SCAN": 374, "HSE06": 373, "PBEsol": 365, "RPBE": 381}, "methods'_range_as_%_of_their_mean": 4.2}], "light_atoms_in_r²SCAN": [{"atom": "Mg#1", "neighbours_Å": {"Ge#3": 2.485, "Ge#2": 2.485, "Ge#4": 2.485, "Ge#5": 2.486}, "principal_axes": [{"axis": "-0.45 -0.39 -0.80", "force_constant_eV/Å²": 9.15, "own_wavenumber_cm⁻¹": 322, "quartiles_cm⁻¹": [270, 360, 360]}, {"axis": "0.80 -0.58 -0.16", "force_constant_eV/Å²": 9.12, "own_wavenumber_cm⁻¹": 322, "quartiles_cm⁻¹": [270, 360, 360]}, {"axis": "-0.40 -0.72 0.57", "force_constant_eV/Å²": 9.08, "own_wavenumber_cm⁻¹": 321, "quartiles_cm⁻¹": [250, 360, 360]}]}], "bonds_by_method_with_64_sites_and_one_k_point_Å": {"mean from Mg#1 to Ge#3, Ge#2, Ge#4 and Ge#5": {"r²SCAN": 2.485, "HSE06": 2.488, "PBEsol": 2.486, "RPBE": 2.474}}, "host_crystal": {"primitive_cell_Å": ["0.0000 2.8289 -2.8289", "-2.8285 -2.8288 0.0000", "0.0000 2.8289 2.8289"], "supercell_matrices": {"64 sites": [[2, 4, 2], [2, 0, 2], [2, 0, -2]]}}, "run_times": ["r²SCAN relaxation, force constants and local modes, in VASP, in the small cell, on a 2×2×2 k-mesh (64 atoms): 4,944 s on 32 vCPUs (AMD EPYC).", "r²SCAN relaxation and displacements, in VASP, in the small cell (64 atoms): 845 s on 16 vCPUs (Intel Xeon).", "HSE06 relaxation and displacements, in VASP, in the small cell (64 atoms): 2,106 s on 32 vCPUs (Intel Xeon).", "PBEsol relaxation and displacements, in VASP, in the small cell (64 atoms): 505 s on 16 vCPUs (AMD EPYC).", "RPBE relaxation and displacements, in VASP, in the small cell (64 atoms): 442 s on 16 vCPUs (AMD EPYC).", "r²SCAN single point at another spin, in VASP, in the small cell (64 atoms): 288 s on 32 vCPUs (AMD EPYC)."]}